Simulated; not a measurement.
{"formula": "Zn2NiO4", "space_group": "Imma", "property": "surface energy and work function", "of": {"face": "(1 1 0)", "terminations": ["Zn, with ZnNiO4 at 1.02 Å beneath it as cut", "ZnNiO4, with Zn at 1.02 Å beneath it as cut"]}, "method": {"name": "r²SCAN on a slab", "program": "dft", "known_error": "In our r²SCAN tests on four faces of Fe and Ni, work functions were 0.25 to 1.0 eV too low, and Fe's mean surface energy matched measurement; other magnets' are untested."}, "notes": ["The slab was started in the crystal's magnetic order, and no other was tried at the face.", "The surface stress is rough: in our test on one face of a metal, it went from 0.8 to 1.9 N/m with the mesh and the thickness.", "The cut breaks 11.5 Zn–O (1.92 to 2.02 Å) and 5.8 Ni–O (1.92 Å) bonds per nm², for the two new faces together.", "The slab's two sides differ, so its energy and stress are their means, and any pair of numbers is in the order of the terminations.", "The slab's atoms weren't shaken in DFT, so any distortion that orders the orbitals at the face may have been missed. In our tests with a U on six faces whose ions have a choice of orbitals, shaking lowered two surface energies, by 12 and 23%.", "The slab is bare and stoichiometric. A learned potential (PET-OMat) chose its cut and starting positions, from which r²SCAN relaxed it, with its middle held. A reconstruction may have been missed, and no other thickness was tried.", "The remaining notes are on the crystal's structure and ground state.", "Without a U, r²SCAN can turn an insulating oxide or halide with moments into a metal.", "r²SCAN can give a metal moments that are too large, or that the real one lacks, and can choose the wrong order."], "caution": "Some of these results are doubtful; see the notes after them.", "structure": {"cell": {"a": 5.752, "b": 5.781, "c": 8.505}, "sites": [["Zn", "4c", 0.25, 0.25, 0.25], ["Zn", "4e", 0, 0.25, 0.6441], ["Ni", "4a", 0, 0, 0], ["O", "8h", 0, 0.0133, 0.2191], ["O", "8i", 0.2187, 0.25, 0.9981]], "relaxed_in": "r²SCAN", "starting_structure": "a guess, made by putting other elements into another crystal's structure, and relaxing or resizing it with learned potentials", "slab": {"atoms": 42, "thickness_A": 12.2, "surface_cell": {"a": 5.89, "b": 5.89, "gamma": 92.4}}}, "values": {"mean_surface_energy_J_per_m2": 1.04, "work_function_eV": [5.29, 6.42], "mean_tensile_surface_stress_averaged_over_directions_N_per_m": 2.0, "outer_atoms_move_out_from_slab_middle_A": [{"Zn": -0.73}, {"O": {"least": -0.15, "greatest": 0.1}, "Ni": -0.14, "Zn": -0.01}]}, "ground_state": {"method": "r²SCAN", "program": "dft", "energy_above_hull_meV_per_atom": 41, "magnetic_order": "ferromagnetic", "kind_of_order_is_decided_in_this_method": false}, "notes_on_the_results": {"notes": ["Relaxing forms new Zn–O bonds of 2.11 Å in place of severed ones.", "It moves Zn atoms by up to 1.1 Å, so the values are of a face that has rearranged, and may no longer end as it was cut.", "In r²SCAN+U (U = 2.4 eV on Ni) the crystal is a metal. Here it's relaxed and cut without the U, which our slabs keep only for closed shells, or for magnets with a clear gap. The slab's d or f electrons may still have settled in other orbitals than the crystal's, which isn't checked directly.", "Another cut of this face gives 1.04 J/m².", "The remaining notes are on the crystal's structure and ground state.", "The magnetic order is undecided, since the lowest states are too close to rank with confidence."]}, "run_times": {"this_property": ["The learned potential PET-OMat, first guess at the structure, which DFT may not use (14 atoms): 13 s on 4 vCPUs (AMD EPYC).", "The learned potential PET-OMat, screening and relaxations of candidate slabs, 3 runs (at most 96 atoms): from 3.8 min (1 face) to 6.6 min (12 faces) on 16 vCPUs (AMD EPYC), summing to 15 min.", "r²SCAN relaxation in a fixed cell, 7 runs (spin-polarised, cell with vacuum): from 2.3 min (42 atoms, 49 k-points, 6 steps) to 11 min (84 atoms, 28 k-points, 7 steps) on 16 vCPUs, summing to 41 min.", "r²SCAN single point, 13 runs (spin-polarised): from 43 s (14 atoms, 1,400 k-points) to 5.4 min (84 atoms, 60 k-points, cell with vacuum) on 16 vCPUs, summing to 36 min.", "Together these used 25 vCPU-hours.", "These runs were for 7 cuts of its faces together."]}}